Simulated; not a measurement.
{"formula": "AuAlBi", "space_group": "P4/nmm", "property": "Mössbauer parameters", "of": {"nucleus": "197Au"}, "method": {"name": "r²SCAN", "program": "dft", "known_error": "Those of linear gold(I) were 11 to 38% too small, and those of square-planar gold(III) up to 1.9 mm/s off, most of all where the measured one is near zero."}, "notes": ["Spin–orbit coupling is left out, which can move the gradients at and beside Au and Bi. In our tests it moved some heavy elements' by next to nothing, and Bi's in Bi₂Se₃ by over half.", "The line was fitted to shifts from −1.47 to +2.45 mm/s, so one outside that range may be further off."], "values": {"sites": {"Au": {"isomer_shift_mm_per_s": null, "quadrupole_splitting_mm_per_s": -0.16, "Vzz_1e21_V_per_m2": -1.55, "asymmetry": 0, "Vzz_axis": "along c"}}}, "structure": {"origin_choice": 2, "cell": {"a": 4.239, "c": 7.341}, "sites": [["Au", "2c", 0.25, 0.25, 0.2034], ["Al", "2a", 0.75, 0.25, 0], ["Bi", "2c", 0.25, 0.25, 0.6174]], "relaxed_in": "r²SCAN", "starting_structure": "a calculated one from the Alexandria database"}, "ground_state": {"method": "r²SCAN", "program": "dft", "energy_above_hull_meV_per_atom": 126, "magnetic_order": "none"}, "notes_on_the_results": {"notes": ["The parameters are for atoms at rest. Velocities are for the γ ray of 77.3 keV. The splitting has the sign of eQVzz, for the ground level's tabulated quadrupole moment Q of +547 mb (Stone, IAEA, INDC(NDS)-0833, 2021).", "At Au the isomer shift comes out as +4.79 mm/s.", "At Au, a coarser mesh of k-points changes the quadrupole splitting by 0.02 mm/s.", "By Löwdin's projections in the DFT code, Au's d orbitals hold 9.57 electrons, and dxy + dx²−y² − (dxz + dyz)/2 − dz² is +0.01, with z along the axis of Vzz. These counts move charge from anions to cations, so they compare only between sites with like neighbours, and to about 0.03 electron. A positive imbalance makes Vzz more positive, but uneven p orbitals, which aren't counted, often outweigh it.", "The isomer shift is against a source in Pt, from the density at the nucleus by a straight line that is fitted to the measured shifts of 12 sites. It misses those by nearly a fifth of their range, so the shift isn't given as a value."]}, "run_times": {"this_property": ["r²SCAN single point with electric field gradients (6 atoms, 3,072 k-points): 66 s on 4 vCPUs (Intel Xeon).", "r²SCAN single point with electric field gradients on a coarser k-mesh as a check (6 atoms, 1,440 k-points): 22 s on 4 vCPUs (Intel Xeon).", "r²SCAN single point (6 atoms, 648 k-points): 11 s on 4 vCPUs (AMD EPYC).", "Together these used 6.6 vCPU-minutes."]}}